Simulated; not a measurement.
{"series": "Loss of F from MoF4Z as a radical, in the gas", "what_changes": "the ligand Z, which stays", "about": "These values are gathered from the members' own records, and the series may have further members that aren't given here. A pair of members is compared in the methods that have both. The methods disagree on it if two put it in opposite orders, each by more than any stated margin, and it's otherwise too close to tell if one is within that margin. Signs are counted likewise. A percentage is null where the mean size is within the margin. Agreement between methods doesn't show that they're right.", "quantities": [{"quantity": "the reaction's enthalpy at 298 K, in kJ/mol", "methods_and_checks": ["Single points, in Gaussian bases, on PBE0-D3(BJ) structures, with shared vibrational and spin–orbit terms. CCSD(T) is in a triple-zeta basis, with MP2's correction to quadruple zeta. A member may never have been made. The check that follows covers only the members that are marked as within it. On 30 measured transition metals' bond enthalpies (nearly all to F, Cl or methyl, and none of them to Zr or Hf), ωB97M-V is off by a mean of 18 kJ/mol (4.8%), and passes the marks that were set beforehand."], "members": [{"member": "MoF5 (Z = F)", "note": "It's within the check.", "ωB97M-V": 386.5, "PBE0-D3(BJ)": 383.2, "r²SCAN-D4": 424.3, "ωB97M(2)": 395.7, "CCSD(T)": 384.4}, {"member": "MoF4Cl (Z = Cl)", "note": "It's within the check.", "ωB97M-V": 371.1, "PBE0-D3(BJ)": 368.8, "r²SCAN-D4": 408.4, "ωB97M(2)": 382.7, "CCSD(T)": 372.0}, {"member": "MoF4(OH) (Z = OH, hydroxo)", "note": "It's within the check.", "ωB97M-V": 414.9, "PBE0-D3(BJ)": 412.8, "r²SCAN-D4": 452.0, "ωB97M(2)": 426.1, "CCSD(T)": 416.2}], "agreement": {"margin": 4.0, "all methods": {"on_each_member's_sign": {"agree": 3, "disagree": 0}, "on_each_pair's_order": {"agree": 3, "disagree": 0}}, "PBE0-D3(BJ) against ωB97M-V": {"on_each_member's_sign": {"agree": 3, "disagree": 0}, "on_each_pair's_order": {"agree": 3, "disagree": 0}, "mean_difference": -2.57, "mean_absolute_difference_as_percent_of_the_mean_size": 0.7, "mean_absolute_difference_in_changes_between_members_as_percent_of_their_mean_size": 2.7}, "r²SCAN-D4 against ωB97M-V": {"on_each_member's_sign": {"agree": 3, "disagree": 0}, "on_each_pair's_order": {"agree": 3, "disagree": 0}, "mean_difference": 37.4, "mean_absolute_difference_as_percent_of_the_mean_size": 9.6, "mean_absolute_difference_in_changes_between_members_as_percent_of_their_mean_size": 1.6}, "ωB97M(2) against ωB97M-V": {"on_each_member's_sign": {"agree": 3, "disagree": 0}, "on_each_pair's_order": {"agree": 3, "disagree": 0}, "mean_difference": 10.7, "mean_absolute_difference_as_percent_of_the_mean_size": 2.7, "mean_absolute_difference_in_changes_between_members_as_percent_of_their_mean_size": 5.5}, "CCSD(T) against ωB97M-V": {"on_each_member's_sign": {"agree": 3, "disagree": 0}, "on_each_pair's_order": {"agree": 3, "disagree": 0}, "mean_difference": 0.0333, "mean_absolute_difference_as_percent_of_the_mean_size": 0.4, "mean_absolute_difference_in_changes_between_members_as_percent_of_their_mean_size": 7.8}}}, {"quantity": "the length of the bond that breaks, in Å", "methods_and_checks": ["Relaxed in PBE0-D3(BJ), in the DFT code. On 33 measured gas-phase bond lengths, PBE0-D3(BJ) is off by a mean of 0.009 Å (0.5%), and passes the marks that were set beforehand."], "members": [{"member": "MoF5 (Z = F)", "PBE0-D3(BJ)": 1.863}, {"member": "MoF4Cl (Z = Cl)", "PBE0-D3(BJ)": 1.867}, {"member": "MoF4(OH) (Z = OH, hydroxo)", "PBE0-D3(BJ)": 1.883}]}]}